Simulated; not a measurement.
{"formula": "Cs3Sr2PaSe6", "space_group": "C2/m", "property": "band gap", "method": {"name": "HSE06, without phonons or spin–orbit coupling, but for the values that name the coupling", "program": "dft", "known_error": "In our three tests on gaps that end in an empty f level, HSE06 without spin–orbit coupling lay 0 to 1.1 eV above the measured optical gap."}, "notes": ["The change that spin–orbit coupling makes to the gap is from HSE06 made self-consistent with it.", "Coordinates of k are in the reciprocal axes of the conventional cell.", "The remaining notes are on the crystal's structure and ground state.", "Few compounds of Pa have been made, so a missing competing phase is likelier than usual."], "structure": {"cell": {"a": 7.664, "b": 13.236, "c": 8.65, "beta": 107.01}, "sites": [["Cs", "2a", 0, 0, 0], ["Cs", "4g", 0, 0.3236, 0], ["Sr", "4h", 0, 0.1656, 0.5], ["Pa", "2d", 0, 0.5, 0.5], ["Se", "4i", 0.2643, 0, 0.6955], ["Se", "8j", 0.2146, 0.3487, 0.6905]], "relaxed_in": "r²SCAN+rVV10", "starting_structure": "a calculated one from the Alexandria database"}, "values": {"band_gap_eV": 2.99, "gap_type": "direct", "valence_top_at": "zone-boundary point k = (0, 1, 0.5)", "conduction_bottom_at": "zone-boundary point k = (0, 1, 0.5)", "least_direct_gap_eV": 2.99, "band_gap_with_spin_orbit_eV": 2.82, "gap_type_with_spin_orbit": "indirect", "least_direct_gap_with_spin_orbit_eV": 2.85}, "ground_state": {"method": "r²SCAN+rVV10", "program": "dft", "energy_above_hull_meV_per_atom": 0, "band_gap_eV": 2.0, "band_gap_with_spin_orbit_eV": 1.85, "magnetic_order": "none"}, "notes_on_the_results": {"notes": ["The valence bands are as high at a point near k = (0.09, 1, 0.35), to within 0.01 eV."]}, "run_times": {"this_property": ["HSE06 single point with band energies, 2 runs (12 atoms): 66 s (12 k-points, bands at 4 k-points) and 2.2 min (3×3×3 k-mesh, bands at 8 k-points) on 16 vCPUs (AMD EPYC).", "HSE06+SOC single point with band energies (12 atoms, 12 k-points, bands at 4 k-points): 3.4 min on 32 vCPUs (AMD EPYC).", "Together these used 2.7 vCPU-hours."]}}